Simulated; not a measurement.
{"series": "A molecule breaks one of a surface atom's bonds (the etchant: HF; the proton's relay: HF; the surface: amorphous Si₂N₂O with 1.7 NH₂, 3.4 OH and 3.4 NH per nm²; the site: 2; the atom's end groups at first: F; the kind of bond: one to the solid; the earlier steps' gas: HF)", "what_changes": "the number of earlier steps on that atom, and where an atom has unlike bonds the one that breaks", "about": "These values are gathered from the members' own records, and the series may have further members that aren't given here. A pair of members is compared in the methods that have both. The methods disagree on it if two put it in opposite orders, each by more than any stated margin, and it's otherwise too close to tell if one is within that margin. Signs are counted likewise. A percentage is null where the mean size is within the margin. Agreement between methods doesn't show that they're right.", "quantities": [{"quantity": "the adsorption energy, in eV", "methods_and_checks": ["Plane-wave PAW DFT on slabs in VASP 6.6.1, with no zero-point terms. A learned potential proposed the structures, r²SCAN+rVV10 converged them, and any other method is a single point on those. Where 17 saddles from the same search were set against experiments, mostly for small molecules on silicon and metals, r²SCAN+rVV10's energy from the gas was off by 0.38 eV on average (70% of their mean size), and too low in 16. Against seven measured activation energies of eliminations from silanes, halodisilanes and germanes in the gas, r²SCAN+rVV10 with zero-point terms was off by 0.18 eV on average (8%), and missed our mark on the changes between like reactions (0.28 eV off, or about 100% of their mean size). On those molecules ωB97M-V (7%) and CCSD(T) (5%) met our marks. The highest step of one atom's removal didn't predict the measured activation energies of eight whole etches of Si and SiO₂, and missed our mark. Three of those, all by halogens or their atoms, had a stage for which no path to a stable product was found, and the other five were off by 0.8 eV on average (about 80%). These checks, and any counts of repeated searches, are from calculations in our DFT code, another code. The quickest 26 of 28 steps that were searched afresh in both codes had the same sort of outcome, though in one a search found only a part of the path. Their r²SCAN+rVV10 barriers and other energies differed by a mean 0.018 eV (under 2%), and by at most 0.05 eV but for two reaction energies (0.13 and 0.28 eV), whose searches probably found different products. The other 2 weren't compared. RPBE has no dispersion term, so can put a state that dispersion binds, as it does a large adsorbed molecule, far too high. The methods' agreement is therefore also counted without it."], "members": [{"member": "0, (*N)(*O)₂SiF, bond to *N (a back bond)", "note": "Its own record lists a doubt.", "r²SCAN+rVV10": -1.54, "HSE06-D3(BJ)": -1.41, "rev-vdW-DF2": -1.47, "RPBE": -0.85}, {"member": "0, (*N)(*O)₂SiF, bond to *O (a back bond)", "note": "Its own record lists a doubt.", "r²SCAN+rVV10": -1.54, "HSE06-D3(BJ)": -1.41, "rev-vdW-DF2": -1.47, "RPBE": -0.85}], "agreement": {"margin": 0.03, "all methods but RPBE": {"on_each_member's_sign": {"agree": 2, "disagree": 0}, "on_each_pair's_order": {"agree": 0, "disagree": 0, "too_close_to_tell": 1}}, "all methods": {"on_each_member's_sign": {"agree": 2, "disagree": 0}, "on_each_pair's_order": {"agree": 0, "disagree": 0, "too_close_to_tell": 1}}, "HSE06-D3(BJ) against r²SCAN+rVV10": {"on_each_member's_sign": {"agree": 2, "disagree": 0}, "on_each_pair's_order": {"agree": 0, "disagree": 0, "too_close_to_tell": 1}, "mean_difference": 0.13, "mean_absolute_difference_as_percent_of_the_mean_size": 8.4, "mean_absolute_difference_in_changes_between_members_as_percent_of_their_mean_size": null}, "rev-vdW-DF2 against r²SCAN+rVV10": {"on_each_member's_sign": {"agree": 2, "disagree": 0}, "on_each_pair's_order": {"agree": 0, "disagree": 0, "too_close_to_tell": 1}, "mean_difference": 0.07, "mean_absolute_difference_as_percent_of_the_mean_size": 4.5, "mean_absolute_difference_in_changes_between_members_as_percent_of_their_mean_size": null}, "RPBE against r²SCAN+rVV10": {"on_each_member's_sign": {"agree": 2, "disagree": 0}, "on_each_pair's_order": {"agree": 0, "disagree": 0, "too_close_to_tell": 1}, "mean_difference": 0.69, "mean_absolute_difference_as_percent_of_the_mean_size": 44.8, "mean_absolute_difference_in_changes_between_members_as_percent_of_their_mean_size": null}}}]}